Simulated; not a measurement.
{"formula": "YCuAl", "space_group": "Pnma", "property": "orbital make-up of the electronic states", "method": {"name": "r²SCAN, with Löwdin's projections of the states", "program": "our DFT code", "known_error": "In our tests on 61 crystals, our DFT code and VASP agreed within 0.05 eV on a centre and 1 point on a share nine times in ten, but another choice of orbitals often changes a share by 10 to 60% of itself, and typically moves a centre by 0.1 eV, or by 0.3 for an early metal's d and 0.7 for a metal's p."}, "notes": ["Our DFT code projects the states on free atoms' orbitals, made orthogonal by Löwdin's method, and our own script averages over energy, so counts and shares are approximate.", "A shell's centre is the mean energy of the middle 80% of its filled states, over all its element's atoms, and its marks are the means around their 10% and 90% points. Its count includes its share of the bonds, so a formally empty shell has one too.", "Energies are from the Fermi level, and states are counted down to −12 eV, or −17 for Y 4d and Al 3p. A shell may have gaps between its marks, so its centre is a mean and needn't be a level. Weight in a distant band can pull a mark far out, and the centre too.", "Densities of states are of both spins, and are converged to about 5%, except beside narrow peaks and in dips. Those at the Fermi level are averaged over about 0.1 eV, so beside a steep edge they take in its tail.", "The rest of the states lies in shells that aren't named, such as most elements' outer s, or in no orbital, as between the atoms. Most metals' empty p shells aren't projected on, so their neighbours' counts and shares take in part of that weight.", "The d shell of Y is wide enough to take in part of the neighbours' states, so its weight in the filled states and at the Fermi level can be too high."], "structure": {"cell": {"a": 7.095, "b": 4.365, "c": 7.444}, "sites": [["Y", "4c", 0.0113, 0.25, 0.1984], ["Cu", "4c", 0.299, 0.25, 0.9098], ["Al", "4c", 0.1786, 0.25, 0.5815]], "relaxed_in": "r²SCAN", "starting_structure": "a calculated one from the Alexandria database"}, "values": {"filled_shells": {"Y 4d": {"electrons_per_atom": 2.1, "centre_eV": -2.1, "lower_mark_eV": -5.3, "upper_mark_eV": -0.2}, "Cu 3d": {"electrons_per_atom": 9.7, "centre_eV": -3.34, "lower_mark_eV": -3.8, "upper_mark_eV": -2.8}, "Al 3p": {"electrons_per_atom": 2.6, "centre_eV": -2.14, "lower_mark_eV": -5.0, "upper_mark_eV": -0.4}}, "states_at_the_fermi_level_per_eV_per_atom": 0.62, "mean_states_per_eV_per_atom_in_ranges_from_the_fermi_level": {"−1.5 to 0 eV": 0.62, "−0.3 to 0 eV": 0.63, "0 to 0.3 eV": 0.49, "0 to 1.5 eV": 0.55}, "shares_at_the_fermi_level_percent": {"Y 4d": 51, "Al 3p": 31, "Cu 3d": 7, "the rest": 11}, "states_at_the_fermi_level_per_eV_per_atom_of_its_element": {"Y 4d": 0.95, "Cu 3d": 0.13, "Al 3p": 0.57}}, "ground_state": {"method": "r²SCAN", "program": "our DFT code", "energy_above_hull_meV_per_atom": 25, "magnetic_order": "none"}, "notes_on_the_results": {"notes": ["Within 1.5 eV of the Fermi level the density of states, per eV and atom and averaged over about 0.1 eV, is highest (1.00) at +0.75 eV. It stays above half of that from +0.53 to +1.08 eV. Within 1.5 eV of the Fermi level it is lowest (0.38) at +0.35 eV.", "The remaining notes are on the crystal's structure and ground state.", "The crystal lies 25 meV per atom above another structure of this formula, one from the Materials Project in space group P-62m."]}, "run_times": {"this_property": ["Our DFT code, r²SCAN single point with density of states (12 atoms, 200 k-points, 1,350-point k-mesh for the density of states): 28 s on 16 vCPUs (AMD EPYC)."]}}